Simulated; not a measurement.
{"formula": "KNaFeO3", "space_group": "C2/c", "property": "magnetic ground state among collinear orders", "method": {"name": "r²SCAN+U (U = 2.5 eV on Fe)", "program": "dft", "known_error": "On oxides and halides with a U in our tests, it told rightly whether a magnet has a net moment or is an antiferromagnet in 158 of 184, missed measured ordered moments by 0.3 μB on average, and gave an order to 10 of 11 that really have none. Its competing phases and elements may have used any of our builds. Put on one zero, their energies agreed within 0.13 meV per atom in nine of ten, but about one magnetic run in fifty ended in another state."}, "notes": ["The moments are spins alone, and a site's is that within a sphere whose radius is about 0.4 of its atom's shortest bond.", "A label such as O1 counts that element's sites, in the structure's order.", "In our tests on oxides, the gap in r²SCAN with a U missed measured ones by 0.5 eV on average, and was about as often too wide as too narrow."], "caution": "Some of these results are doubtful; see the notes after them.", "values": {"magnetic_order": "antiferromagnetic", "kind_of_order_is_decided_in_this_method": true, "net_moment_μB_per_formula_unit": 0.0, "site_moments_μB": {"Fe": [3.1, -3.1], "O1": [0.18, -0.18], "O2": [0.1, -0.1]}, "list_of_orders": [{"order": "the ground state's order (spins opposed in all of the Fe–Fe pairs at 2.92 Å, all at 5.58 Å, none at 5.61 Å and none at 6.22 Å)", "energy_meV_per_magnetic_atom": -46}, {"order": "spins opposed in all of the Fe–Fe pairs at 2.92 Å, half at 5.58 Å, all at 5.61 Å and half at 6.22 Å", "energy_meV_per_magnetic_atom": -46}, {"order": "spins opposed in all of the Fe–Fe pairs at 2.92 Å, none at 5.58 Å, none at 5.61 Å and all at 6.22 Å", "energy_meV_per_magnetic_atom": -45}, {"order": "spins opposed in half of the Fe–Fe pairs at 2.92 Å, none at 5.58 Å, all at 5.61 Å and half at 6.22 Å", "energy_meV_per_magnetic_atom": -24}, {"order": "parallel spins", "energy_meV_per_magnetic_atom": 0}]}, "structure": {"cell": {"a": 5.597, "b": 11.121, "c": 5.267, "beta": 98.49}, "sites": [["K", "4e", 0, 0.2438, 0.25], ["Na", "4e", 0, 0.919, 0.25], ["Fe", "4e", 0, 0.5558, 0.25], ["O", "4e", 0, 0.7142, 0.25], ["O", "8f", 0.2101, 0.4605, 0.51]], "relaxed_in": "r²SCAN+U (U = 2.5 eV on Fe)", "starting_structure": "a calculated one from the Alexandria database"}, "ground_state": {"method": "r²SCAN+U", "program": "dft", "energy_above_hull_meV_per_atom": 0}, "notes_on_the_results": {"notes": ["By their coarse meshes of k-points, the list's energies can be several meV off.", "Spins are opposed in all of the Fe–Fe pairs at 2.91 Å. The spins form alternating (001) layers, 2.6 Å apart.", "This is the lowest state found from 11 collinear starts. The list's distances and energies, per Fe, are from rougher runs with fewer k-points, on the structure relaxed from parallel spins. With the two compared states relaxed and with the full k-points, this state lies 49 meV per Fe below parallel spins. The list leaves out further states, from −23 up.", "The electrons with a U may settle in several states, and this is the lowest that a search found in this cell."]}}